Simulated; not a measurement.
{"formula": "PaRuZn2", "space_group": "P2_1/m", "property": "orbital make-up of the electronic states", "method": {"name": "r²SCAN, with Löwdin's projections of the states", "program": "our DFT code", "known_error": "In our tests on 61 crystals, our DFT code and VASP agreed within 0.05 eV on a centre and 1 point on a share nine times in ten, but another choice of orbitals often changes a share by 10 to 60% of itself, and typically moves a centre by 0.1 eV, or by 0.3 for an early metal's d and 0.7 for a metal's p."}, "notes": ["Our DFT code projects the states on free atoms' orbitals, made orthogonal by Löwdin's method, and our own script averages over energy, so counts and shares are approximate.", "A shell's centre is the mean energy of the middle 80% of its filled states, over all its element's atoms, and its marks are the means around their 10% and 90% points. Its count includes its share of the bonds, so a formally empty shell has one too.", "In our tests against measurement (in arXiv:1505.05245 and arXiv:2007.11150), r²SCAN put the d states of Zn and Cd 1.6 to 3.2 eV too high.", "Energies are from the Fermi level, and states are counted down to −12 eV, or −17 for Pa 6d and Zn 3d. A shell may have gaps between its marks, so its centre is a mean and needn't be a level. Weight in a distant band can pull a mark far out, and the centre too.", "In reality the 5f states of Pa are much changed by spin–orbit coupling and by correlation, which are left out, so their figures are only a rough guide.", "Densities of states are of both spins, and are converged to about 5%, except beside narrow peaks and in dips. Those at the Fermi level are averaged over about 0.1 eV, so beside a steep edge they take in its tail.", "The rest of the states lies in shells that aren't named, such as most elements' outer s, or in no orbital, as between the atoms. Most metals' empty p shells aren't projected on, so their neighbours' counts and shares take in part of that weight.", "The d shell of Pa is wide enough to take in part of the neighbours' states, so its weight in the filled states and at the Fermi level can be too high.", "The remaining notes are on the crystal's structure and ground state.", "Few compounds of Pa have been made, so a missing competing phase is likelier than usual.", "DFT can miss strong correlation in the 5f bands of protactinium, so the real states at the Fermi level may be quite different."], "structure": {"cell": {"a": 4.638, "b": 6.508, "c": 4.908, "beta": 107.75}, "sites": [["Pa", "2e", 0.0373, 0.25, 0.1464], ["Ru", "2e", 0.8952, 0.25, 0.6423], ["Zn", "4f", 0.4154, 0.0522, 0.7252]], "relaxed_in": "r²SCAN", "starting_structure": "a calculated one from the Open Quantum Materials Database"}, "values": {"filled_shells": {"Pa 6d": {"electrons_per_atom": 3.6, "centre_eV": -2.95, "lower_mark_eV": -6.2, "upper_mark_eV": -0.6}, "Pa 5f": {"electrons_per_atom": 1.8, "centre_eV": -1.65, "lower_mark_eV": -3.8, "upper_mark_eV": -0.2}, "Ru 4d": {"electrons_per_atom": 7.4, "centre_eV": -2.81, "lower_mark_eV": -4.6, "upper_mark_eV": -1.2}, "Zn 3d": {"electrons_per_atom": 9.9, "centre_eV": -7.35, "lower_mark_eV": -7.7, "upper_mark_eV": -6.9}}, "states_at_the_fermi_level_per_eV_per_atom": 0.42, "mean_states_per_eV_per_atom_in_ranges_from_the_fermi_level": {"−1.5 to 0 eV": 0.64, "−0.3 to 0 eV": 0.49, "0 to 0.3 eV": 0.41, "0 to 1.5 eV": 1.62}, "shares_at_the_fermi_level_percent": {"Pa 5f": 42, "Pa 6d": 24, "Ru 4d": 14, "Zn 3d": 1, "the rest": 20}, "states_at_the_fermi_level_per_eV_per_atom_of_its_element": {"Pa 6d": 0.4, "Pa 5f": 0.71, "Ru 4d": 0.23, "Zn 3d": 0.006}}, "ground_state": {"method": "r²SCAN", "program": "our DFT code", "energy_above_hull_meV_per_atom": 0, "magnetic_order": "none"}, "notes_on_the_results": {"notes": ["Within 1.5 eV of the Fermi level the density of states, per eV and atom and averaged over about 0.1 eV, is highest (3.41) at +1.25 eV. Within 1.5 eV of the Fermi level it is lowest (0.41) at +0.15 eV."]}, "run_times": {"this_property": ["Our DFT code, r²SCAN single point with density of states (8 atoms, 384 k-points, 2,100-point k-mesh for the density of states): 73 s on 16 vCPUs (Intel Xeon)."]}}